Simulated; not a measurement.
{"material": "amorphous Sn₆₇Zn₃₃ oxide", "family": "amorphous oxide semiconductors", "design": {"base": "Sn", "second": "Zn", "second_percent": 33, "third": null, "third_percent": 0, "fourth": null, "fourth_percent": 0}, "nominal_atomic_percent": {"O": 62.55, "Sn": 25.09, "Zn": 12.36}, "method": "One cell of this glass, which learned potentials quenched from the melt and DFT then relaxed. One cell's values scatter about the glass's. Springs kept the hot anions from pairing. So fast a quench leaves more disorder than a real glass has, and the composition may really crystallise or unmix. VASP then calculated the cells in r²SCAN+rVV10 at one k-point, without spin. A cell counts as relaxed if no force is over 0.15 eV/Å. A learned potential proposes how the ions follow a strain or a field, and directions in which it slides are pinned. That can leave one cell's modulus a fifth too high. The moduli are Voigt's averages, an upper bound. Neighbours are counted within 1.32 times the cation's usual distance to its three nearest anions, and their means are over the cations. The mean bond length averages each kind of bond's median. The formation energy is from the elements' crystals and molecules, whose runs had their own cutoff and k-meshes, with no correction. The electrons' responses are plain r²SCAN's. ε∞ is from our DFT code, by perturbation theory on a 3×3×3 mesh, with the cells as VASP had relaxed them. The ions' part of κ is VASP's, with Born charges from a finite field at one k-point. The spectrum is VASP's, of independent electrons on a 3×3×3 mesh, with the empty bands raised by HSE06's shift. Tauc's line is fitted where α is 30,000 to 200,000 per cm, and no gap is given where it ends well below the cells' lowest transitions. The index is at 633 nm, from our DFT code's ε∞, with that spectrum's dispersion.", "check_against_measurements": {"summary": "Against measurements on dense films and bulk glasses of oxides and oxynitrides, this method's mean error, and its root-mean-square error in a change, were: density 1% low and 5% (45 cases); Young's modulus 18% low and 21% (29 cases); index 1% high and 3% (34 cases); dielectric constant κ 3% low and 37% (76 cases); Tauc gap 13% low and 23% (31 cases, and 1 with no value). Over amorphous materials of all sorts, they were 1% high and 2% for 50 bond lengths, and 1% high and 13% for 53 coordination numbers. No formation energy or thermal conductivity was compared. Those cases had ε∞ from VASP's finite field at one k-point, so the index and κ with our DFT code's ε∞ haven't been compared with measurements.", "properties": {"density": {"bar": "met", "least_change_taken_as_resolved": "12%"}, "Young's modulus": {"bar": "missed, with an error in a change of 21% (23% among films), against a bar of 11% and 64% for predicting no change", "least_change_taken_as_resolved": "26%"}, "refractive index": {"bar": "missed, with an error in a change of 4.1% among films, against a bar of 3.5% and 19% for predicting no change", "least_change_taken_as_resolved": "7%"}, "dielectric constant κ": {"bar": "missed, with an error in a change of 37% (45% among films), against a bar of 15% and 90% for predicting no change", "least_change_taken_as_resolved": "57%"}, "mean bond length": {"bar": "missed, with an error in a change of 2.7% among films, against a bar of 2% and 22% for predicting no change", "least_change_taken_as_resolved": "4%"}, "mean coordination number": {"bar": "missed, with an error in a change of 13% (15% among films), against a bar of 10% and 69% for predicting no change", "least_change_taken_as_resolved": "17%"}}}, "atoms_in_the_cell": {"O": 62, "Sn": 25, "Zn": 12}, "density_g_per_cm3": 6.427, "youngs_modulus_gpa": 136.0, "mean_coordination": 5.514, "mean_bond_length_angstrom": 2.052, "formation_energy_ev_per_atom": -1.735, "static_dielectric_constant": 13.169, "refractive_index": 2.126, "bulk_modulus_gpa": 116.596, "shear_modulus_gpa": 52.084, "electronic_dielectric_constant": 4.294, "hse06_gap_between_levels_at_gamma_ev": 2.16, "failures": [], "structure_from_the_learned_potential": {"cubic_cell_side_angstrom": 10.696, "positions_angstrom": {"O": [[6.02, 0.066, 9.766], [7.443, 8.357, 10.151], [8.437, 9.893, 4.099], [8.302, 10.104, 8.565], [5.469, 0.165, 4.566], [5.941, 9.848, 1.911], [9.127, 0.232, 0.245], [5.305, 4.856, 9.996], [3.085, 0.12, 8.07], [9.422, 3.786, 5.067], [4.902, 7.842, 8.212], [6.589, 2.461, 8.682], [8.905, 4.342, 2.334], [3.43, 9.071, 2.985], [7.834, 1.233, 6.242], [6.246, 2.589, 3.922], [1.566, 2.361, 7.408], [10.04, 7.67, 8.739], [3.806, 1.3, 2.417], [9.062, 6.387, 6.186], [0.451, 4.02, 9.65], [3.176, 6.648, 0.018], [3.866, 5.678, 6.976], [9.493, 1.715, 8.48], [0.627, 9.042, 0.177], [3.574, 3.766, 4.684], [10.648, 0.905, 5.65], [6.037, 4.567, 2.108], [2.987, 4.135, 8.786], [5.497, 10.384, 7.271], [0.895, 4.685, 6.751], [8.56, 1.762, 3.042], [9.039, 8.396, 1.434], [8.251, 3.172, 10.682], [0.825, 9.169, 3.387], [6.529, 1.69, 0.933], [0.474, 1.108, 2.879], [3.484, 9.851, 0.227], [6.98, 8.197, 6.541], [2.656, 0.926, 4.792], [8.735, 4.254, 7.816], [4.038, 1.841, 10.094], [1.399, 1.21, 10.376], [8.444, 5.665, 10.132], [4.302, 7.951, 5.344], [9.634, 6.905, 3.799], [5.467, 7.241, 0.987], [9.715, 9.058, 6.199], [2.047, 8.175, 8.655], [0.24, 3.126, 1.332], [6.837, 7.823, 3.578], [4.299, 2.335, 6.678], [0.919, 4.281, 3.893], [1.172, 7.022, 5.715], [2.095, 9.31, 6.046], [1.633, 6.735, 3.022], [3.989, 5.951, 2.934], [6.414, 5.417, 5.266], [3.011, 4.029, 1.163], [6.784, 5.829, 7.919], [0.177, 6.291, 0.767], [0.489, 10.271, 8.027]], "Sn": [[9.812, 4.582, 0.456], [1.957, 10.093, 9.639], [8.334, 7.995, 5.004], [7.091, 4.384, 9.285], [2.923, 3.915, 6.746], [2.426, 7.998, 4.374], [6.479, 9.105, 8.487], [7.034, 8.222, 1.565], [0.615, 8.293, 7.211], [10.591, 5.522, 5.127], [10.514, 3.351, 7.866], [4.557, 5.416, 1.053], [4.346, 1.884, 4.389], [4.892, 1.316, 8.303], [7.796, 1.303, 9.887], [0.028, 7.644, 2.274], [4.868, 0.548, 0.86], [7.298, 3.103, 2.093], [9.377, 9.038, 10.159], [7.324, 0.85, 4.418], [9.338, 0.26, 7.05], [10.247, 2.957, 3.308], [5.547, 6.689, 6.531], [2.295, 3.039, 10.299], [1.76, 0.597, 6.516]], "Zn": [[8.706, 6.373, 8.168], [1.361, 7.049, 10.144], [5.231, 4.902, 3.928], [3.764, 8.196, 1.215], [5.258, 9.072, 3.829], [2.27, 0.128, 2.975], [2.404, 4.828, 2.896], [3.908, 9.152, 7.018], [3.934, 5.988, 8.961], [10.649, 1.18, 0.969], [10.269, 10.495, 4.026], [7.887, 4.509, 6.028]]}}, "structure_relaxed_by_dft": {"cubic_cell_side_angstrom": 10.702, "positions_angstrom": {"O": [[6.025, 0.065, 9.771], [7.442, 8.364, 10.153], [8.436, 9.894, 4.111], [8.305, 10.108, 8.556], [5.472, 0.172, 4.572], [5.956, 9.86, 1.916], [9.127, 0.23, 0.239], [5.3, 4.852, 9.996], [3.09, 0.128, 8.076], [9.434, 3.777, 5.073], [4.896, 7.861, 8.215], [6.588, 2.468, 8.687], [8.914, 4.348, 2.341], [3.434, 9.072, 2.99], [7.857, 1.25, 6.224], [6.252, 2.603, 3.923], [1.56, 2.361, 7.406], [10.05, 7.677, 8.75], [3.818, 1.303, 2.427], [9.069, 6.387, 6.188], [0.445, 4.025, 9.652], [3.17, 6.651, 0.018], [3.864, 5.681, 6.976], [9.498, 1.712, 8.486], [0.624, 9.059, 0.176], [3.571, 3.779, 4.683], [10.659, 0.903, 5.651], [6.044, 4.574, 2.098], [2.99, 4.13, 8.794], [5.507, 10.401, 7.269], [0.893, 4.691, 6.752], [8.565, 1.762, 3.03], [9.044, 8.386, 1.432], [8.262, 3.171, 10.691], [0.827, 9.17, 3.382], [6.533, 1.691, 0.934], [0.475, 1.104, 2.887], [3.482, 9.859, 0.229], [6.985, 8.203, 6.544], [2.668, 0.93, 4.799], [8.728, 4.253, 7.824], [4.033, 1.839, 10.105], [1.393, 1.212, 10.378], [8.45, 5.672, 10.146], [4.311, 7.944, 5.344], [9.643, 6.91, 3.8], [5.467, 7.248, 0.98], [9.724, 9.061, 6.197], [2.05, 8.176, 8.661], [0.241, 3.121, 1.334], [6.843, 7.814, 3.582], [4.302, 2.349, 6.682], [0.922, 4.27, 3.901], [1.175, 7.022, 5.722], [2.096, 9.317, 6.041], [1.621, 6.716, 3.049], [3.997, 5.966, 2.932], [6.416, 5.407, 5.289], [3.011, 4.034, 1.174], [6.786, 5.855, 7.942], [0.172, 6.292, 0.772], [0.49, 10.274, 8.032]], "Sn": [[9.819, 4.582, 0.459], [1.958, 10.103, 9.642], [8.338, 7.992, 5.01], [7.094, 4.394, 9.295], [2.918, 3.921, 6.754], [2.436, 7.992, 4.374], [6.481, 9.114, 8.485], [7.034, 8.223, 1.569], [0.619, 8.295, 7.215], [10.599, 5.524, 5.121], [10.513, 3.356, 7.868], [4.557, 5.422, 1.049], [4.353, 1.898, 4.392], [4.891, 1.323, 8.311], [7.8, 1.308, 9.886], [0.034, 7.645, 2.276], [4.872, 0.55, 0.862], [7.305, 3.11, 2.085], [9.376, 9.043, 10.166], [7.326, 0.852, 4.406], [9.347, 0.262, 7.048], [10.255, 2.951, 3.311], [5.548, 6.692, 6.546], [2.294, 3.042, 10.312], [1.765, 0.597, 6.517]], "Zn": [[8.71, 6.389, 8.174], [1.353, 7.058, 10.154], [5.256, 4.928, 3.921], [3.754, 8.2, 1.214], [5.263, 9.076, 3.839], [2.271, 0.128, 2.979], [2.433, 4.803, 2.93], [3.914, 9.17, 7.001], [3.922, 6.007, 8.96], [10.652, 1.169, 0.974], [10.275, 10.486, 4.032], [7.895, 4.49, 6.028]]}}, "run_times": ["melt and quench on the learned potential PET-MAD-S 1.6, 6 runs (99 to 101 atoms): 2,217 to 5,783 s each on 16 vCPUs (AMD EPYC, Intel Xeon).", "r²SCAN response to a field in our DFT code, 4 runs (99 to 101 atoms): 28 to 35 s each on one H100."]}